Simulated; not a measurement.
{"formula": "NaNbO2F2", "space_group": "P2_1/c", "property": "dielectric response", "method": {"name": "r²SCAN perturbation theory, at 0 K", "program": "dft", "known_error": "In our tests against measurements, in r²SCAN, electronic permittivities under 5, in transition metals' compounds, were typically 10% off (4 crystals), and static ones under 20 were 4% off (85, mostly measured at room temperature)."}, "notes": ["The indices and the reflectance, at normal incidence, hold well below the gap and above the vibrations, and the polarisability is by Clausius and Mossotti's relation. A single permittivity is a mean over directions, and the single index and the reflectance follow from the mean electronic permittivity. The principal indices are listed lowest first, and the birefringence is their spread.", "Tensors have x along a and y in the plane of a and b, and a Born tensor is that of the atom at its site's listed position, with a row for each direction of the field. An element's sites are numbered in the structure's order.", "The listed frequencies are harmonic, at Γ and transverse, with each degenerate set given once. Stability away from Γ wasn't calculated.", "The remaining notes are on the crystal's structure and ground state.", "In a wide-gap oxide of Ti, V, Nb, Ta, Mo or W, the gap in r²SCAN is typically 0 to 15% below the measured edge of absorption, by our tests."], "values": {"static_permittivity": 14.4, "electronic_permittivity": 3.22, "ionic_permittivity": 11.2, "refractive_index": 1.79, "principal_refractive_indices": [1.633, 1.825, 1.915], "birefringence": 0.282, "reflectance_below_the_gap": 0.081, "electronic_polarisability_Å3_per_formula_unit": 8.08, "static_permittivity_tensor": [[9.41, 0, 1.59], [0, 14.4, 0], [1.59, 0, 19.4]], "electronic_permittivity_tensor": [[2.67, 0, -0.03], [0, 3.33, 0], [-0.03, 0, 3.67]], "born_charges_e": [{"site": "Na", "mean": 1.19, "tensor": [[1.31, 0.07, 0.03], [-0.05, 1.18, 0.05], [0.11, -0.08, 1.07]]}, {"site": "Nb", "mean": 6.17, "tensor": [[4.56, -0.33, -0.06], [0.85, 6.55, -0.7], [-0.04, 0.86, 7.41]]}, {"site": "O1", "mean": -2.43, "tensor": [[-0.91, -0.11, 0.57], [-0.09, -1.16, -0.11], [0.65, -0.16, -5.21]]}, {"site": "O2", "mean": -2.39, "tensor": [[-1.8, -1.2, -0.39], [-2.38, -3.96, -1.21], [-0.44, -0.87, -1.42]]}, {"site": "F1", "mean": -1.3, "tensor": [[-1.95, -0.48, -0.01], [-0.52, -1.07, 0.07], [-0.1, -0.06, -0.87]]}, {"site": "F2", "mean": -1.24, "tensor": [[-1.2, 0.62, -0.14], [0.55, -1.53, 0.25], [-0.18, 0.25, -0.99]]}], "infrared_active_frequencies_cm-1": [82, 94, 106, 132, 156, 160, 181, 186, 192, 205, 218, 221, 225, 248, 254, 259, 272, 288, 295, 317, 318, 345, 365, 425, 428, 446, 457, 479, 514, 579, 641, 886, 916], "permittivity_that_each_adds": [0.0, 1.91, 0.58, 0.92, 0.15, 0.88, 0.13, 0.04, 0.36, 0.03, 0.08, 0.52, 0.45, 0.23, 0.07, 0.12, 0.36, 0.22, 0.45, 0.0, 0.25, 0.84, 0.07, 0.02, 0.19, 0.18, 0.14, 0.27, 0.05, 0.7, 0.89, 0.07, 0.0], "other_optical_frequencies_cm-1": [52, 70, 88, 92, 102, 114, 154, 154, 166, 171, 177, 183, 188, 195, 218, 224, 230, 252, 271, 288, 293, 327, 337, 356, 365, 380, 411, 438, 447, 481, 486, 560, 573, 656, 723, 938], "highest_polar_longitudinal_frequency_cm-1": 933}, "structure": {"cell": {"a": 7.939, "b": 5.383, "c": 7.599, "beta": 101.64}, "sites": [["Na", "4e", 0.1444, 0.2239, 0.3748], ["Nb", "4e", 0.3447, 0.7309, 0.1789], ["O", "4e", 0.3224, 0.648, 0.9435], ["O", "4e", 0.4549, 0.0671, 0.7906], ["F", "4e", 0.1198, 0.5576, 0.1886], ["F", "4e", 0.1903, 0.0267, 0.1176]], "relaxed_in": "r²SCAN", "starting_structure": "a calculated one from the Materials Project"}, "ground_state": {"method": "r²SCAN", "program": "dft", "energy_above_hull_meV_per_atom": 0, "magnetic_order": "none"}, "notes_on_the_results": {"notes": ["Of the 11.2 that the ions add to the mean permittivity, 1.91 comes from the vibration at 94 cm⁻¹ (kinetic energy 66% F and 28% Na), 0.92 from that at 132 cm⁻¹ (49% F, 35% Na and 13% O) and 0.89 from that at 641 cm⁻¹ (91% O). The polar vibrations' mean frequency, weighted by what each adds and taken over inverse squares, is 160 cm⁻¹.", "The lowest optical vibration's kinetic energy is 41% F, 37% Na and 15% Nb, and the highest one's 95% O.", "The structure's symmetry forbids piezoelectricity."]}, "run_times": {"this_property": ["r²SCAN DFPT Γ-point phonons, permittivity and Born charges with their ground state (24 atoms, 32 k-points, further k-points of its own for the field's response): 47 s on 16 vCPUs (AMD EPYC)."]}}